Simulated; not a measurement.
{"formula": "MgFeF5", "space_group": "P2_1/c", "property": "lattice thermal conductivity", "of": {"temperature_K": 600}, "method": {"name": "the phonons' Boltzmann equation with three-phonon, four-phonon and isotope scattering but none by spins, and wave-like tunnelling between branches, on forces from r²SCAN+U", "program": "The DFT code, phono3py 4.13 and FourPhonon 1.3, with our own scripts for the force constants", "known_error": "In our tests near 300 K, some in PBEsol, crystals that were too anharmonic for this method or had imaginary modes came out at 0.3 to 4 times the measured value."}, "notes": ["The crystal is taken as perfectly ordered, and any mixing of its elements on one kind of site, as in a solid solution, would usually lower the conductivity, and greatly if their masses differ widely.", "The forces are those of the antiferromagnetic state that was calculated, at 0 K. Heat that the spins carry is left out, and so is their scattering of phonons. That scattering would lower the lattice's part, above all where the spins are disordered. In our test at 300 K, MnF₂, MnO and MnTe, and NiO and Fe₂O₃ with a U, came out at 0.7 to 1.4 times their measured conductivities, but Cr₂O₃ at 3.4 times.", "An element's sites are numbered in the order in which the structure lists them.", "Wavevectors q are in the reciprocal axes of the conventional cell.", "The remaining notes are on the crystal's structure and ground state.", "In our tests on five chlorides and bromides, the gap in r²SCAN with a U was up to 1.5 eV too narrow. We have tested no fluoride, whose gap may be several eV too narrow.", "r²SCAN+U can choose the wrong magnetic order, or give one to a crystal that really has none."], "caution": "Some of these results are doubtful; see the notes after them.", "values": {"conductivity_W_per_m_K": null}, "structure": {"cell": {"a": 5.053, "b": 9.605, "c": 7.423, "beta": 109.14}, "sites": [["Mg", "4e", 0.0217, 0.0136, 0.2222], ["Fe", "4e", 0.3953, 0.2388, 0.6238], ["F", "4e", 0.0915, 0.1138, 0.6109], ["F", "4e", 0.1425, 0.1075, 1.0093], ["F", "4e", 0.291, 0.6415, 0.3376], ["F", "4e", 0.3298, 0.1797, 0.3563], ["F", "4e", 0.3649, 0.5911, 0.7709]], "relaxed_in": "r²SCAN+U (U = 2.5 eV on Fe)", "starting_structure": "a calculated one from the Materials Project"}, "ground_state": {"method": "r²SCAN+U", "program": "dft", "energy_above_hull_meV_per_atom": 59, "magnetic_order": "antiferromagnetic"}, "notes_on_the_results": {"notes": ["The conductivity isn't settled, since at 600 K the calculated widths of its phonons are on average 10.9% of their frequencies, and we trust this perturbation theory only up to 8%. The fitted force constants give no imaginary phonon.", "The solution itself came to 1.71 W/(m K), as a mean over directions. That and the figures below may be far off, and count as no values. In our tests, crystals that were too anharmonic mostly came out at 0.4 to 0.9 times their measured conductivities, but CuI at 4 times. The force constants were fitted to the forces in 70 randomly displaced supercells, with Born charges found by perturbation theory with PBEsol+U, on the crystal as relaxed in that, with a U of 3.5 eV on Fe.", "By direction, the solution came to 1.79 W/(m K) along a, 1.90 along b and 1.50 along c, and its principal values are 1.44, 1.80 and 1.90. The lowest lies 6° from the normal to a and b.", "The heat capacity is 3.23 MJ/(m³ K). In displacements as large as classical thermal motion's, the cubic forces are 26% of the harmonic ones. The strongest bonds set that figure, which says little of a loosely held atom. Over all the modes, most of which carry little heat, the phonons' widths are on average 10.9% of their frequencies. Four-phonon collisions make 24% of the scattering of those that carry the heat.", "Half of the heat is carried by phonons below 62 cm⁻¹, and nine tenths below 341, in a spectrum that reaches 701. Half is carried by free paths of over 3.7 nm, in modes that hold 0.72% of the heat capacity. Half is carried by phonons that are faster than 2.6 km/s, and half by those that live longer than 0.96 ps. These medians follow whichever modes still carry the heat, so more scattering can raise them.", "By frequency, in steps of 50 cm⁻¹ from zero, the shares of the heat are 37, 29, 9, 5, 4, 4, 2, 2, 2 and 1%, with 4% above 500. By branch, counted from the lowest at each wavevector, the first 6 carry 29, 17, 14, 2, 1 and 2%, and the other 78 together 35%.", "These are the 8 modes with the largest shares of the heat on this mesh of 225 wavevectors, each with its number of equivalent wavevectors, its frequency, speed and lifetime, and their joint share: branch 1 at q = (1/9, 0, 0), ×2, 21 cm⁻¹, 2.8 km/s, 17 ps, 3.9%; branch 1 at q = (1/9, 1/5, 0), ×4, 28 cm⁻¹, 2.6 km/s, 8.3 ps, 2.9%; branch 1 at q = (0, 1/5, 1/5), ×4, 37 cm⁻¹, 3.4 km/s, 4.2 ps, 2.7%; branch 2 at q = (1/9, 1/5, 0), ×4, 31 cm⁻¹, 2.9 km/s, 6.1 ps, 2.6%; branch 3 at q = (0, 1/5, 0), ×2, 43 cm⁻¹, 5.9 km/s, 2.8 ps, 2.6%; branch 1 at q = (0, 0, 1/5), ×2, 28 cm⁻¹, 3.0 km/s, 7.5 ps, 2.4%; branch 1 at q = (0, 1/5, 0), ×2, 22 cm⁻¹, 3.2 km/s, 8.6 ps, 2.3%; branch 1 at q = (1/9, 1/5, −1/5), ×4, 35 cm⁻¹, 3.1 km/s, 3.9 ps, 2.2%. The modes nearest Γ also stand for the longer waves that the mesh misses, so their shares, and those of the lowest frequencies, depend on the mesh. The four-phonon rates are sampled at random, so the lifetime and share of a mode that is scattered mostly that way can be far off.", "It would be 12% higher without four-phonon scattering, the same with one isotope of each element, and the same by relaxation times. Tunnelling between modes gives 63% of it, or 1.1 W/(m K), which is left out of the shares of the heat above. Our own correction for the longest sound waves, which phono3py's mesh samples poorly, gives 6% of the conductivity. In grains of 100 nm, whose walls scatter every phonon, it is 1.66 W/(m K), or 97% as much. That includes 1.1 W/(m K) of tunnelling, which was calculated again with the walls' scattering added to the modes' widths. Of the heat in those grains, tunnelling aside, half is carried below 66 cm⁻¹ and nine tenths below 357, and the lowest three branches carry 57%. With tunnelling, the conductivity within such a grain is 1.74 W/(m K) along a, 1.84 along b and 1.47 along c. Tunnelling isn't calculated again for the mean values without four-phonon scattering and with one isotope of each element, but is held at 1.1 W/(m K).", "By the fitted force constants, the lowest optical mode at Γ is 80 cm⁻¹, with 79% of its kinetic energy on F (32% on F5 and 28% on F1) and 14% on Fe; and the lowest mode of the waves that double the cell, at q = (1/2, 1/2, 1/2), is 47 cm⁻¹, with 71% of its kinetic energy on F (23% on F5 and 15% on F4) and 20% on Mg. A mode can be low because its atoms are heavy, so these shares needn't show which atom is held most loosely.", "At 600 K its phonons are strongly damped. Heat then also shifts their frequencies, which is left out, and can change the value by a third or more.", "A separate calculation of its harmonic spectrum, by frozen waves, found no imaginary mode at its own wavevectors."]}, "run_times": {"this_property": ["Drawing of randomly displaced supercells: 4 s on 4 vCPUs (AMD EPYC).", "r²SCAN+U single point, 74 runs (spin-polarised): from 10 s (84 atoms, 3 k-points) to 2.7 min (140 atoms, 6 k-points) on 16 vCPUs, summing to 61 min.", "PBEsol+U single point (28 atoms, 36 k-points, spin-polarised): 65 s on 4 vCPUs (Intel Xeon).", "PBEsol+U single point (28 atoms, 108 k-points, spin-polarised): 43 s on 16 vCPUs (Intel Xeon).", "PBEsol+U relaxation (28 atoms, 36 k-points, spin-polarised, 5 steps): 35 s on 16 vCPUs (Intel Xeon).", "PBEsol+U single point with band energies, 2 runs (28 atoms, 108 k-points, spin-polarised): 62 s (bands at 42 k-points) and 88 s (bands at 77 k-points) on 16 vCPUs (Intel Xeon).", "PBEsol+U DFPT permittivity and Born charges with their ground state (28 atoms, 36 k-points, further k-points of its own for the field's response, spin-polarised): 86 s on 16 vCPUs (Intel Xeon).", "phono3py and FourPhonon, phonon Boltzmann transport with three-phonon scattering and randomly sampled four-phonon processes, after a fit of force constants to given forces (28 atoms, 225 three-phonon q-points): 10 min on 16 vCPUs (Intel Xeon).", "Together these used 20 vCPU-hours."]}}